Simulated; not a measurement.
{"formula": "K6TlBr8", "space_group": "P-31m", "property": "magnetic ground state among collinear orders", "method": {"name": "r²SCAN+rVV10", "program": "dft", "known_error": "On insulators without a U in our tests, it told rightly whether a magnet has a net moment or is an antiferromagnet in 124 of 135, missed measured ordered moments by 0.4 μB on average, and gave an order to 9 of 22 that really have none. Its competing phases and elements may have used any of our builds. Put on one zero, their energies agreed within 0.13 meV per atom in nine of ten, but about one magnetic run in fifty ended in another state."}, "notes": ["The moments are spins alone, and a site's is that within a sphere whose radius is about 0.4 of its atom's shortest bond.", "A label such as Br2 counts that element's sites, in the structure's order.", "The values with spin–orbit coupling rest on a further run, with no atom moved and the spins started along c. All the others leave it out."], "caution": "Some of these results are doubtful; see the notes after them.", "structure": {"cell": {"a": 9.58, "c": 6.607}, "sites": [["K", "6k", 0.3758, 0, 0.2812], ["Tl", "1a", 0, 0, 0], ["Br", "2d", "1/3", "2/3", 0.5], ["Br", "6k", 0.2738, 0, 0.778]], "relaxed_in": "r²SCAN+rVV10", "starting_structure": "a calculated one from the Alexandria database"}, "values": {"magnetic_order": "antiferromagnetic", "kind_of_order_is_decided_in_this_method": true, "net_moment_μB_per_formula_unit": 0.0, "site_moments_μB": {"Tl": [0.25, -0.25], "Br2": [0.09, -0.09]}, "with_spin_orbit": {"sizes_of_spin_moments_μB": {"Tl": 0.25}}, "without_it_on_the_same_k_points": {"sizes_of_spin_moments_μB": {"Tl": 0.25}}, "list_of_orders": [{"order": "the ground state's order (spins opposed in all of the Tl–Tl pairs at 6.61 Å and none at 9.58 Å)", "energy_meV_per_magnetic_atom": -3.9}, {"order": "spins opposed in none of the Tl–Tl pairs at 6.61 Å and 2/3 at 9.58 Å", "energy_meV_per_magnetic_atom": -2.6}, {"order": "spins opposed in all of the Tl–Tl pairs at 6.61 Å and 2/3 at 9.58 Å", "energy_meV_per_magnetic_atom": -1.3}, {"order": "parallel spins", "energy_meV_per_magnetic_atom": 0}]}, "ground_state": {"method": "r²SCAN+rVV10", "program": "dft", "energy_above_hull_meV_per_atom": 70}, "notes_on_the_results": {"notes": ["By their coarse meshes of k-points, the list's energies can be several meV off.", "Spins are opposed in all of the Tl–Tl pairs at 6.61 Å and in none at 9.58 Å. The spins form alternating (001) layers, 6.6 Å apart. With its spins parallel, the net moment is 1.00 μB per formula unit, which counts the spin outside the spheres too.", "This is the lowest state found from five collinear starts. The list's distances and energies, per Tl, are from rougher runs with fewer k-points, on the structure relaxed from parallel spins. With the full k-points, and relaxed only where that promised a gain, this state lies 3.8 meV per Tl below parallel spins. Relaxing this order promised next to no gain, so its structure is the one to which the parallel start relaxed. The list leaves out the state without moments, which lies at +62.", "In r²SCAN+rVV10, a gap as narrow as this crystal's is often half the real one, or less.", "By the formula's charges, its Tl has a partly filled s shell, so in the real crystal those ions may split into two valences, and have no moments. In our tests the lowest forms of BaBiO₃, SrBiO₃ and BiO₂ had two Bi sites and no moments."]}}